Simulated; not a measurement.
{"formula": "Am2O(PO4)2", "space_group": "Cmce", "property": "electric field gradients and quadrupole couplings", "method": {"name": "r²SCAN", "program": "dft", "known_error": "In our tests on 74 crystals, none a known magnet or with a U, 83 quadrupole couplings lay typically 10% from the measured ones, but small ones can be far off, and in four salts with nearly degenerate d orbitals Fe's Mössbauer splittings were mostly 1.6 to 3 times too large."}, "notes": ["The gradients are for atoms at rest. Vzz is the tensor's principal value of largest size. A coupling is the size of eQVzz/h, for the isotope's tabulated quadrupole moment Q (Stone, IAEA, INDC(NDS)-0833, 2021). A site's number counts its element's sites in the structure's order.", "Spin–orbit coupling is left out, which can move the gradients at and beside Am. In our tests it moved some heavy elements' by next to nothing, and Bi's in Bi₂Se₃ by over half.", "The gradients are those of the magnetic state, whose order, uneven filling of the orbitals or slight distortion can give a site a gradient or an asymmetry that the structure's symmetry forbids. Where it makes a site's atoms differ, the largest is given. An NQR line leaves out the hyperfine field of that order, which would split it.", "The remaining notes are on the crystal's structure and ground state.", "Nearly all the compounds of Am from which the hull is built are copies of like elements' compounds, so a missing competing phase is likelier than usual.", "A partly filled 5f shell has several states in r²SCAN, and a calculation can end in one that is up to 0.1 eV per atom above the lowest, with another gap and another ranking of the magnetic orders. In our tests against measurement, r²SCAN bound trivalent americium too weakly, by about 0.8 eV for each Am atom, and tetravalent by 0.4. So it can make americium divalent where it really isn't.", "r²SCAN puts the filled 5f levels of americium too high and the empty ones too low, so the real gap may be much wider than r²SCAN's, as it was by 1.5 to 2 eV in our tests of three dioxides.", "r²SCAN can choose the wrong magnetic order, or give one to a crystal that really has none."], "caution": "The crystal's structure or ground state is in some doubt; see the notes after the results.", "structure": {"cell": {"a": 7.003, "b": 8.965, "c": 12.541}, "sites": [["Am", "8f", 0, 0.2067, 0.0689], ["P", "8f", 0, 0.1059, 0.3578], ["O", "4a", 0, 0, 0], ["O", "8f", 0, 0.0623, 0.6271], ["O", "8f", 0, 0.1423, 0.2397], ["O", "16g", 0.1704, 0.1802, 0.417]], "relaxed_in": "r²SCAN", "starting_structure": "a guess, made by putting other elements into another crystal's structure, with its cell estimated from like compounds, by learned potentials and a fit to DFT's volumes"}, "values": {"sites": {"Am": {"Vzz_1e21_V_per_m2": null}, "P": {"Vzz_1e21_V_per_m2": 1.96, "asymmetry": 0.6}, "O1": {"Vzz_1e21_V_per_m2": 8.06, "asymmetry": 0.02, "Vzz_axis": "towards a neighbouring Am", "isotope": "17O", "quadrupole_coupling_size_MHz": 4.99, "highest_NQR_line_MHz": 1.5}, "O2": {"Vzz_1e21_V_per_m2": 10.4, "asymmetry": 0.17, "Vzz_axis": "towards a neighbouring P", "isotope": "17O", "quadrupole_coupling_size_MHz": 6.46, "highest_NQR_line_MHz": 1.93}, "O3": {"Vzz_1e21_V_per_m2": 8.46, "asymmetry": 0.43, "Vzz_axis": "towards a neighbouring P", "isotope": "17O", "quadrupole_coupling_size_MHz": 5.24, "highest_NQR_line_MHz": 1.52}, "O4": {"Vzz_1e21_V_per_m2": 8.67, "asymmetry": 0.42, "Vzz_axis": "towards a neighbouring P", "isotope": "17O", "quadrupole_coupling_size_MHz": 5.37, "highest_NQR_line_MHz": 1.56}}}, "ground_state": {"method": "r²SCAN", "program": "dft", "energy_above_hull_meV_per_atom": 47, "magnetic_order": "antiferromagnetic"}, "notes_on_the_results": {"notes": ["In 10²¹ V/m², Vzz comes out as −21.6 (asymmetry 0.45) at Am. That isn't given as a value, since the f shell may be partly filled, and this calculation can't be relied on for which of its orbitals are filled.", "By Löwdin's projections, O2's p orbital along the axis of Vzz holds 1.50 electrons, and the two across it 1.76 each on average; O3's p orbital along the axis of Vzz holds 1.54 electrons, and the two across it 1.74 each on average; O4's p orbital along the axis of Vzz holds 1.53 electrons, and the two across it 1.74 each on average. These counts move charge from anions to cations, so they compare only between sites with like neighbours, and to about 0.03 electron. In our tests such counts followed large changes of a gradient, but not always those of about 10%.", "The remaining notes are on the crystal's structure and ground state.", "The ground state's moments on americium are the spins alone, without the orbital moments that spin–orbit coupling brings. The real moments on americium, and their order, may be quite different, or they may vanish."]}, "run_times": {"this_property": ["r²SCAN single point with electric field gradients (26 atoms, 96 k-points, spin-polarised): 95 s on 16 vCPUs (Intel Xeon).", "r²SCAN single point (26 atoms, 96 k-points, spin-polarised): 1.7 min on 16 vCPUs (Intel Xeon).", "Together these used 53 vCPU-minutes."]}}